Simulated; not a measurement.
{"formula": "Rb3ReH8", "space_group": "I-42m", "property": "electric field gradients and quadrupole couplings", "method": {"name": "r²SCAN", "program": "dft", "known_error": "In our tests on 74 crystals, 83 quadrupole couplings of various elements lay typically 10% from the measured ones, and within 25% four times in five, though small ones can be far off."}, "notes": ["The gradients are for atoms at rest. Vzz is the tensor's principal value of largest size. A coupling is the size of eQVzz/h, for the isotope's tabulated quadrupole moment Q (Stone, IAEA, INDC(NDS)-0833, 2021). A site's number counts its element's sites in the structure's order. The gradients are calculated with harder PAW data than usual, which can change the gradients at elements other than Re by about a tenth.", "Spin–orbit coupling is left out, which can move the gradients at and beside Re. In our tests it moved some heavy elements' by next to nothing, and Bi's in Bi₂Se₃ by over half.", "Our tests had no ²H.", "The remaining notes are on the crystal's structure and ground state.", "The gap in r²SCAN is typically 20 to 30% too narrow, by our tests."], "values": {"sites": {"Rb1": {"Vzz_1e21_V_per_m2": -4.46, "asymmetry": 0.0, "isotope": "87Rb", "quadrupole_coupling_size_MHz": 14.4, "highest_NQR_line_MHz": 7.21}, "Rb2": {"Vzz_1e21_V_per_m2": 3.48, "asymmetry": 0.0, "isotope": "87Rb", "quadrupole_coupling_size_MHz": 11.2, "highest_NQR_line_MHz": 5.61}, "Re": {"Vzz_1e21_V_per_m2": 15.3, "asymmetry": 0.0, "Vzz_axis": "along c", "isotope": "187Re", "quadrupole_coupling_size_MHz": 715, "highest_NQR_line_MHz": 215}, "H1": {"Vzz_1e21_V_per_m2": 1.24, "asymmetry": 0.03, "isotope": "2H", "quadrupole_coupling_size_MHz": 0.085, "highest_NQR_line_MHz": 0.065}, "H2": {"Vzz_1e21_V_per_m2": 1.13, "asymmetry": 0.14, "isotope": "2H", "quadrupole_coupling_size_MHz": 0.078, "highest_NQR_line_MHz": 0.061}}}, "structure": {"cell": {"a": 6.55, "c": 8.279}, "sites": [["Rb", "2a", 0, 0, 0], ["Rb", "4d", 0, 0.5, 0.25], ["Re", "2b", 0, 0, 0.5], ["H", "8i", 0.1048, 0.1048, 0.3316], ["H", "8i", 0.1819, 0.1819, 0.5527]], "relaxed_in": "r²SCAN", "starting_structure": "a calculated one from the Alexandria database"}, "ground_state": {"method": "r²SCAN", "program": "dft", "energy_above_hull_meV_per_atom": 0, "magnetic_order": "none"}, "notes_on_the_results": {"notes": ["By Löwdin's projections, Re's d orbitals hold 6.28 electrons, and dxy + dx²−y² − (dxz + dyz)/2 − dz² is +0.65, with z along the axis of Vzz. These counts move charge from anions to cations, so they compare only between sites with like neighbours, and to about 0.03 electron. A positive imbalance makes Vzz more positive, but uneven p orbitals, which aren't counted, often outweigh it."]}, "run_times": {"this_property": ["r²SCAN single point with electric field gradients (12 atoms, 192 k-points, 800 eV cutoff): 24 s on 4 vCPUs (Intel Xeon).", "r²SCAN single point (12 atoms, 192 k-points): 12 s on 4 vCPUs (Intel Xeon).", "Together these used 2.4 vCPU-minutes."]}}